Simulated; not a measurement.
{"formula": "TiRhIr", "space_group": "P6_3/mmc", "property": "relaxed structure and formation energy", "method": {"name": "r²SCAN", "program": "dft", "known_error": "On alloys and other crystals with few anions or none in our tests, it missed measured formation enthalpies by 0.05 eV per atom and volumes by 1.5% on average. Its competing phases and elements may have used any of our builds. Put on one zero, their energies agreed within 0.13 meV per atom in nine of ten, but about one magnetic run in fifty ended in another state."}, "notes": ["A learned potential took the relaxation's first steps, and DFT finished it. No distortion of lower symmetry was looked for, except any that an order of spins or orbitals brings, so the crystal may be unstable against one.", "The values with spin–orbit coupling rest on a further run, with no atom moved. All the others leave it out.", "The hull is built from a list of measured and predicted phases of these elements, in the same method. Most of those were relaxed by a learned potential and then loosely by DFT, which in a few left the potential's cell as it was.", "In our tests the cohesive energies of 22 transition metals missed by 0.4 eV per atom on average, and a compound carries its elements' errors in proportion.", "The states at the Fermi level are averaged over about 0.1 eV.", "The formation energy is relative to ω-Ti (lower in r²SCAN than its usual form), fcc Rh and fcc Ir.", "Our list of phases has no other structure of this formula, so none was compared."], "structure": {"cell": {"a": 4.298, "c": 5.369}, "sites": [["Ti", "2c", "1/3", "2/3", 0.25], ["Rh", "2d", "1/3", "2/3", 0.75], ["Ir", "2a", 0, 0, 0]], "relaxed_in": "r²SCAN", "before_relaxation": {"source": "a calculated one from the Alexandria database", "space_group": "P6_3/mmc", "cell": {"a": 4.323, "c": 5.43}, "sites": [["Ti", "2c", "1/3", "2/3", 0.25], ["Rh", "2d", "1/3", "2/3", 0.75], ["Ir", "2a", 0, 0, 0]]}}, "values": {"formation_energy_eV_per_atom": -0.778, "energy_above_hull_meV_per_atom": 48, "cohesive_energy_eV_per_atom": 6.53, "band_gap_eV": 0.0, "states_at_fermi_level_per_eV_per_atom": 0.49, "unenhanced_sommerfeld_coefficient_mJ_per_K2_per_mol_of_atoms": 1.15, "density_g_per_cm3": 13.26, "volume_Å3_per_atom": 14.32, "magnetic_order": "none", "formation_energy_with_spin_orbit_eV_per_atom": -0.776, "band_gap_with_spin_orbit_eV": 0.0, "states_at_fermi_level_with_spin_orbit_per_eV_per_atom": 0.46, "dimensions_of_bonding": 3, "is_polar": false, "nearest_neighbours_Å": {"Ti–Rh": 2.48, "Ir–Ir": 2.68}, "neighbours": {"Ti": "5 Rh (3 at 2.48 and 2 at 2.68 Å) and 6 Ir at 2.82 Å", "Rh": "5 Ti (3 at 2.48 and 2 at 2.68 Å) and 6 Ir at 2.82 Å", "Ir": "2 Ir at 2.68 Å, 6 Ti at 2.82 Å and 6 Rh at 2.82 Å"}, "shortest_distances_of_other_pairs_Å": {"Ti–Ti": 3.66, "Rh–Rh": 3.66}, "lowest_mixture_of_other_formulas": [{"formula": "Ti3Rh5", "space_group": "Pbam", "share_of_atoms": 0.533, "formation_energy_eV_per_atom": -0.838, "structure_is_from": "the Materials Project"}, {"formula": "TiIr3", "space_group": "Pm-3m", "share_of_atoms": 0.333, "formation_energy_eV_per_atom": -0.782, "structure_is_from": "the Materials Project"}, {"formula": "Ti3Ir5", "space_group": "Cmmm", "share_of_atoms": 0.133, "formation_energy_eV_per_atom": -0.89, "structure_is_from": "Alexandria"}], "energy_above_that_mixture_meV_per_atom": 48}, "notes_on_the_results": {"notes": ["No lower state came from starting with parallel or opposed spins."]}, "run_times": {"relaxation_and_ground_state": ["The learned potential PET-MAD, first guess at the structure, which DFT may not use (6 atoms): 13 s on 4 vCPUs (AMD EPYC).", "r²SCAN single point, 11 runs: from 5 s (6 atoms, 448 k-points, light settings) to 30 s (12 atoms, 224 k-points, spin-polarised, light settings) on 4 vCPUs (AMD EPYC), summing to 2.2 min.", "r²SCAN single point (12 atoms, 256 k-points, spin-polarised, light settings): 16 s on 16 vCPUs (AMD EPYC).", "r²SCAN relaxation (6 atoms, 567 k-points, 6 steps): 10 s on 4 vCPUs (AMD EPYC).", "r²SCAN relaxation (6 atoms, 1,296 k-points, 4 steps): 8 s on 16 vCPUs (AMD EPYC).", "r²SCAN single point with band energies (6 atoms, 648 k-points, bands at 201 k-points): 13 s on 4 vCPUs (AMD EPYC).", "r²SCAN single point with density of states (6 atoms, 294 k-points, 2,352-point k-mesh for the density of states): 10 s on 4 vCPUs (AMD EPYC).", "r²SCAN+SOC single point with density of states (6 atoms, 294 k-points, 2,352-point k-mesh for the density of states): 13 s on 16 vCPUs (AMD EPYC).", "Together these used 22 vCPU-minutes."]}}